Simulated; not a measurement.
{"formula": "SrPdAsO6", "space_group": "P312", "property": "magnetic ground state among collinear orders", "method": {"name": "r²SCAN", "program": "dft", "known_error": "On oxides and halides that come out as metals without a U in our tests, it told rightly whether a magnet has a net moment or is an antiferromagnet in 25 of 44, and gave moments to 32 of 38 that have no magnetic order. Its competing phases and elements may have used one too. Put on one zero, their energies agreed within 0.13 meV per atom in nine of ten, but about one magnetic run in fifty ended in another state."}, "notes": ["The moments are spins alone, and a site's is that within a sphere whose radius is about 0.4 of its atom's shortest bond.", "Without a U, r²SCAN can turn an insulating oxide or halide with moments into a metal.", "r²SCAN can give a metal moments that are too large, or that the real one lacks, and can choose the wrong order."], "caution": "Some of these results are doubtful; see the notes after them.", "structure": {"cell": {"a": 5.03, "c": 5.432}, "sites": [["Sr", "1a", 0, 0, 0], ["Pd", "1d", "1/3", "2/3", 0.5], ["As", "1f", "2/3", "1/3", 0.5], ["O", "6l", 0.3853, 0.0206, 0.6939]], "relaxed_in": "r²SCAN", "starting_structure": "a calculated one from the Alexandria database"}, "values": {"magnetic_order": "ferromagnetic", "kind_of_order_is_decided_in_this_method": false, "net_moment_μB_per_formula_unit": 1.0, "magnetisation_T": 0.098, "site_moments_μB": {"Pd": 0.22, "O": 0.11}, "spin_polarisation_at_fermi_level_percent": -98, "whole_band_gap_of_the_insulating_spin_eV": 2.26, "list_of_orders": [{"order": "parallel spins", "energy_meV_per_magnetic_atom": 0}, {"order": "spins opposed in none of the Pd–Pd pairs at 5.03 Å and all at 5.43 Å", "energy_meV_per_magnetic_atom": 1.8}, {"order": "spins opposed in 1/3 of the Pd–Pd pairs at 5.03 Å and all at 5.43 Å", "energy_meV_per_magnetic_atom": 23}, {"order": "no moments", "energy_meV_per_magnetic_atom": 54}]}, "ground_state": {"method": "r²SCAN", "program": "dft", "energy_above_hull_meV_per_atom": 96}, "notes_on_the_results": {"notes": ["By their coarse meshes of k-points, the list's energies can be several meV off.", "The polarisation is averaged over about 0.1 eV, and is negative since it favours the minority spin.", "The magnetic order is undecided, since the lowest states are too close to rank with confidence. One of them has opposed spins and no net moment, and the values are for another.", "This is the lowest state found from eight collinear starts. The list's distances and energies, per Pd, are from rougher runs with fewer k-points, on the structure relaxed from parallel spins. With the full k-points, and relaxed only where that promised a gain, the best other state lies 2.6 meV per Pd higher.", "The Pd ions lie on a symmetry axis and, by a rough count from the net moment, may have their d level partly filled. Uniform strains that split it led to no clearly lower state, but no run started from a Jahn–Teller distortion that alternates from ion to ion. So r²SCAN could have missed a gap that needs such a distortion, or an order of the orbitals or charges.", "It is a half-metal, with its gap in the majority spin."]}}